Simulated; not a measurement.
{"formula": "Ba2PuTiO6", "space_group": "Fm-3m", "property": "Bader charges", "method": {"name": "r²SCAN+U (U = 1 eV on Pu and 1.4 eV on Ti), with Bader's analysis of the density", "program": "our DFT code", "known_error": "In our tests on over 100 crystals, our DFT code's and VASP's mean charges of an element differed by 0.01 e in the median, and by about 0.3 e at most, in perchlorates, where our DFT code's match a calculation with all the electrons."}, "notes": ["A Bader charge is not an oxidation state: in a salt it's usually smaller, and in an alloy it also counts how the atoms share the space.", "Our own script averages the atoms' charges, and gives any maximum of the density on a bond between two like atoms of a non-metal or metalloid to those atoms.", "The values leave out spin–orbit coupling.", "The remaining notes are on the crystal's structure and ground state.", "With spin–orbit coupling a gap in r²SCAN+U is usually too narrow, so it needn't be nearer the real one than the gap without.", "r²SCAN+U can choose the wrong magnetic order, or give one to a crystal that really has none."], "caution": "The crystal's structure or ground state is in some doubt; see the notes after the results.", "structure": {"cell": {"a": 8.395}, "sites": [["Ba", "8c", 0.25, 0.25, 0.25], ["Pu", "4a", 0, 0, 0], ["Ti", "4b", 0.5, 0.5, 0.5], ["O", "24e", 0.264, 0, 0]], "relaxed_in": "r²SCAN+U (U = 1 eV on Pu and 1.4 eV on Ti)", "starting_structure": "a calculated one from the Open Quantum Materials Database"}, "values": {"mean_charges_e": {"Ba": 1.58, "Pu": 2.38, "Ti": 2.39, "O": -1.32}, "mean_basin_volumes_Å3": {"Ba": 22.6, "Pu": 15.2, "Ti": 6.8, "O": 13.5}}, "ground_state": {"method": "r²SCAN+U", "program": "our DFT code", "energy_above_hull_meV_per_atom": 12, "magnetic_order": "ferromagnetic", "kind_of_order_is_decided_in_this_method": false}, "notes_on_the_results": {"notes": ["The remaining notes are on the crystal's structure and ground state.", "The ground state's moments on plutonium are the spins alone, without the orbital moments that spin–orbit coupling brings. The real moments on plutonium, and their order, may be quite different, or they may vanish.", "The magnetic order is undecided, since the lowest states are too close to rank with confidence.", "The gap depends on the order: in r²SCAN+U and on the same k-points, another state, with opposed spins and no net moment, has a gap that is 0.17 eV wider.", "An order of the f orbitals strains the crystal by up to 0.5% and shifts atoms by up to 0.02 Å, which is averaged out in the structure that is given."]}, "run_times": {"this_property": ["Our DFT code, r²SCAN+U single point with Bader charges (10 atoms, 400 k-points, spin-polarised): 73 s on 4 vCPUs (Intel Xeon)."]}}